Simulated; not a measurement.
{"formula": "La3IrSe2", "space_group": "Fddd", "property": "relaxed structure and formation energy", "method": {"name": "r²SCAN+rVV10", "program": "our DFT code"}, "notes": ["A learned potential took the relaxation's first steps, and DFT finished it. No distortion of lower symmetry was looked for, except any that an order of spins or orbitals brings, so the crystal may be unstable against one.", "The values with spin–orbit coupling rest on a further run, with no atom moved. All the others leave it out. In our tests on six compounds, our DFT code and VASP differed by 0.01 eV per atom on average in the coupling's effect on the formation energy.", "The hull is built from a list of measured and predicted phases of these elements, in the same method. Most of those were relaxed by a learned potential and then loosely by DFT, which in a few left the potential's cell as it was.", "In our tests the cohesive energies of 22 transition metals missed by 0.4 eV per atom on average, and a compound carries its elements' errors in proportion.", "The states at the Fermi level are averaged over about 0.1 eV.", "A label such as La1 counts that element's sites, in the structure's order.", "The formation energy is relative to double hcp La, fcc Ir and trigonal Se.", "Our list of phases has no other structure of this formula, so none was compared."], "values": {"formation_energy_eV_per_atom": -1.77, "energy_above_hull_meV_per_atom": 6, "cohesive_energy_eV_per_atom": 6.05, "band_gap_eV": 0.0, "states_at_fermi_level_per_eV_per_atom": 0.58, "unenhanced_sommerfeld_coefficient_mJ_per_K2_per_mol_of_atoms": 1.36, "density_g_per_cm3": 7.54, "volume_Å3_per_atom": 28.15, "magnetic_order": "none", "formation_energy_with_spin_orbit_eV_per_atom": -1.76, "band_gap_with_spin_orbit_eV": 0.0, "states_at_fermi_level_with_spin_orbit_per_eV_per_atom": 0.52, "dimensions_of_bonding": 3, "is_polar": false, "nearest_neighbours_Å": {"La–Ir": 2.81, "La–Se": 3.08}, "neighbours": {"La1": "2 Ir at 2.86 Å, 4 Se (2 at 3.11 and 2 at 3.12 Å) and 1 La at 3.82 Å", "La2": "2 Ir at 2.81 and 3.05 Å and 4 Se (2 at 3.08, 1 at 3.14 and 1 at 3.17 Å)", "Ir": "6 La (2 at 2.81, 2 at 2.86 and 2 at 3.05 Å) [octahedron, angles 84 to 93°]", "Se1": "6 La (2 at 3.08, 2 at 3.11 and 2 at 3.14 Å) [SeLa₆ octahedron, angles 82 to 95°]", "Se2": "6 La (2 at 3.08, 2 at 3.12 and 2 at 3.17 Å) [SeLa₆ octahedron, angles 82 to 100°]"}, "lowest_mixture_of_other_formulas": [{"formula": "La6IrSe5", "space_group": "C2/m", "share_of_atoms": 0.8, "formation_energy_eV_per_atom": -2.033, "structure_is_from": "Alexandria"}, {"formula": "LaIr", "space_group": "P6_3/mmc", "share_of_atoms": 0.2, "formation_energy_eV_per_atom": -0.748, "structure_is_from": "Alexandria"}], "energy_above_that_mixture_meV_per_atom": 6}, "structure": {"origin_choice": 2, "cell": {"a": 8.614, "b": 12.412, "c": 25.272}, "sites": [["La", "16e", 0.347, 0.125, 0.125], ["La", "32h", 0.1104, 0.3707, 0.2137], ["Ir", "16g", 0.125, 0.125, 0.0409], ["Se", "16g", 0.125, 0.125, 0.378], ["Se", "16g", 0.125, 0.125, 0.5456]], "relaxed_in": "r²SCAN+rVV10", "before_relaxation": {"source": "a calculated one from the Alexandria database", "space_group": "Fddd", "origin_choice": 2, "cell": {"a": 8.727, "b": 12.283, "c": 25.493}, "sites": [["La", "16e", 0.3533, 0.125, 0.125], ["La", "32h", 0.1138, 0.3667, 0.2129], ["Ir", "16g", 0.125, 0.125, 0.0411], ["Se", "16g", 0.125, 0.125, 0.3776], ["Se", "16g", 0.125, 0.125, 0.5449]]}}, "notes_on_the_results": {"notes": ["Through its 4 Se, each La shares edges with 5 La, and corners with 10 La (La–Se–La 82 to 178°). That count leaves out Ir.", "The relaxed crystal is itself among the listed phases, one from Alexandria.", "No lower state came from starting with parallel or opposed spins."], "on_the_method": {"known_error": "On compounds with a large volume per atom in our tests, it missed measured formation enthalpies by 0.06 eV per atom and volumes by 1.7% on average. Its competing phases and elements may have used any of our builds. Put on one zero, their energies agreed within 0.13 meV per atom in nine of ten, but about one magnetic run in fifty ended in another state."}}, "run_times": {"relaxation_and_ground_state": ["The learned potential PET-MAD, first guess at the structure, which DFT may not use (24 atoms): 10 s on 4 vCPUs (AMD EPYC).", "Our DFT code, r²SCAN+rVV10 single point, 13 runs: from 21 s (24 atoms, 48 k-points, light settings) to 4.6 min (48 atoms, 24 k-points, spin-polarised, light settings) on 16 vCPUs (Intel Xeon), summing to 16 min.", "Our DFT code, r²SCAN+rVV10 relaxation (24 atoms, 75 k-points, 8 steps): 61 s on 16 vCPUs (Intel Xeon).", "Our DFT code, r²SCAN+rVV10 single point with band energies (24 atoms, 96 k-points, bands at 73 k-points): 1.8 min on 16 vCPUs (Intel Xeon).", "Our DFT code, r²SCAN+rVV10 single point with density of states (24 atoms, 32 k-points, 256-point k-mesh for the density of states): 47 s on 16 vCPUs (Intel Xeon).", "Our DFT code, r²SCAN+rVV10+SOC single point with density of states (24 atoms, 32 k-points, 256-point k-mesh for the density of states): 3.8 min on 16 vCPUs (Intel Xeon).", "Together these used 6.2 vCPU-hours."]}}